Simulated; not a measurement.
{"formula": "K2CeInBr8", "space_group": "P2/m", "property": "magnetic ground state among collinear orders", "method": {"name": "r²SCAN+U (U = 1 eV on Ce)", "program": "dft", "known_error": "On oxides and halides of Ce and uranium we have tested it on only two measured magnets, which are too few to give its error."}, "notes": ["The moments are spins alone, and a site's is that within a sphere whose radius is about 0.4 of its atom's shortest bond.", "The electrons with a U may settle in several states, and this is the lowest that a search found in this cell. The moment on Ce is the spin alone, without the orbital moment, which opposes the spin and is usually larger.", "In our tests on UO₂, CeO₂ and CeF₃, the gap in r²SCAN+U was about 1 to 3 eV too narrow (against the measured gaps in Chen and Kaltsoyannis, J. Phys. Chem. C 126, 11426, 2022; Lukens et al., Chemical Science, 2023; and Itoh et al., Journal of Luminescence, 2009)."], "caution": "Some of these results are doubtful; see the notes after them.", "values": {"magnetic_order": "ferromagnetic", "kind_of_order_is_decided_in_this_method": false, "net_moment_μB_per_formula_unit": 1.0, "magnetisation_T": 0.026, "site_moments_μB": {"Ce": 1.01}, "list_of_orders": [{"order": "spins opposed in all of the Ce–Ce pairs at 7.10 Å, none at 7.21 Å and none at 8.72 Å", "energy_meV_per_magnetic_atom": -170}, {"order": "spins opposed in all of the Ce–Ce pairs at 7.10 Å, none at 7.21 Å and all at 8.72 Å", "energy_meV_per_magnetic_atom": -170}, {"order": "spins opposed in none of the Ce–Ce pairs at 7.10 Å, all at 7.21 Å and none at 8.72 Å", "energy_meV_per_magnetic_atom": -170}, {"order": "spins opposed in none of the Ce–Ce pairs at 7.10 Å, all at 7.21 Å and all at 8.72 Å", "energy_meV_per_magnetic_atom": -169}, {"order": "parallel spins", "energy_meV_per_magnetic_atom": 0}]}, "structure": {"cell": {"a": 7.104, "b": 8.72, "c": 7.214, "beta": 93.12}, "sites": [["K", "2i", 0, 0.2596, 0], ["Ce", "1g", 0.5, 0, 0.5], ["In", "1h", 0.5, 0.5, 0.5], ["Br", "2m", 0.2748, 0, 0.1608], ["Br", "2n", 0.3042, 0.5, 0.1866], ["Br", "4o", 0.2743, 0.2662, 0.6301]], "relaxed_in": "r²SCAN+U (U = 1 eV on Ce)", "starting_structure": "a calculated one from the Alexandria database"}, "ground_state": {"method": "r²SCAN+U", "program": "dft", "energy_above_hull_meV_per_atom": 72}, "notes_on_the_results": {"notes": ["By their coarse meshes of k-points, the list's energies can be several meV off.", "The magnetic order is undecided, since the lowest states are too close to rank with confidence. One of them has opposed spins and no net moment, and the values are for another.", "This is the lowest state found from nine collinear starts. The list's distances and energies, per Ce, are from rougher runs with fewer k-points, on the structure relaxed from parallel spins. With the full k-points, and relaxed only where that promised a gain, the best other state lies within 0.1 meV per Ce of it. The list leaves out further states, from 0.0 up.", "The rougher runs and the final ones disagree by far more than their k-points explain, so they probably reached different fillings of the orbitals. So the differences from parallel spins in the list aren't couplings of the spins, and the order is in doubt."]}}